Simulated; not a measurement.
{"material": "amorphous Zr₀.₈Mg₀.₂O₁.₈ on 4H-SiC", "family": "amorphous insulators on GaN and silicon carbide", "design": {"channel": "4H-SiC", "host": "Zr", "guest": "Mg", "share": 0.2, "nitrogen": 0}, "what": "one periodic stack of partly crystallised Zr₀.₈Mg₀.₂O₁.₈ and 4H-SiC(0001), with two interfaces", "formula": "Mg7Zr28C120H24O75Si120", "method": "Quenched from the melt with the learned potential PET-MAD, and partly relaxed in r²SCAN with the channel's inner planes held. The barriers use this stack's line-up, HSE06 edges for the channel, and dielectric-dependent PBE0 edges for the vibrating glass. The channel is two mirrored halves, whose backs are capped with hydrogen and face each other across a gap.", "check_against_measurements": {"summary": "Barriers for holes were compared with 18 photoemission values from three groups, mostly of simple oxides on GaN. A change of insulator within one group's values was 0.63 eV off, against 1.03 eV for predicting no change, but among the metal oxides alone it was hardly better than predicting no change. Barriers for electrons failed the same check (1.6 eV off, no better than no change), and oxynitrides, the interface's own dipole and the other properties are unchecked.", "properties": {"barrier for holes": {"bar": "missed, with an error in a change of 0.63 eV, where 0.5 was allowed and predicting no change gives 1.03", "least_change_taken_as_resolved": "0.65 eV"}}, "failed": {"barrier for electrons": "an error in a change of 1.63 eV, against a bar of 0.50 and 1.60 for predicting no change"}}, "known_limit": "Against 12 measured cases on GaN and SiC, ten of this method's conduction edges were within about 0.8 eV, as often high as low. MgO's was about 3 eV too low, and that of an oxide of Al and Ti 1.5 eV too high. So a change in the barrier for electrons between insulators was no better than predicting none.", "caveats": ["By our own rule, a cell is partly crystallised if its cations' strongest Bragg peak is over half a perfect crystal's. Glassy ones have 0.15 to 0.4 of it, and some lie between.", "The hybrid's gaps of these glasses can miss those of real films by about 2 eV either way. Silica's is 9.9 eV against a measured 8.9 (Afanas'ev and Stesmans, 2000), and MgO's barriers on GaN are 2.3 eV for holes and 0.1 for electrons, against a measured 1.2 and 2.8 (Supardan and colleagues, 2019)."], "quench_ps": 13.8, "partly_crystallised": true, "strongest_bragg_peak_of_the_cations": 0.652, "barriers_ev": {"electrons": 0.196, "holes": 2.542}, "r2scan_gap_at_one_k_point_ev": 2.594, "largest_force_left_ev_angstrom": 0.044, "structure_from_learned_potential": {"lattice_angstrom": [[9.228, 5.328, 0.0], [-9.228, 5.328, 0.0], [0.0, 0.0, 43.521]], "sites_fractional": [["Si", 0.0009, 0.5042, 0.6309], ["Si", 0.1693, 0.8368, 0.6285], ["Si", 0.9968, 0.9965, 0.6322], ["Si", 0.1627, 0.33, 0.6292], ["Si", 0.3318, 0.6645, 0.6309], ["Si", 0.3296, 0.1686, 0.6282], ["Si", 0.4998, 0.5025, 0.6299], ["Si", 0.6668, 0.838, 0.6323], ["Si", 0.4979, 0.003, 0.6297], ["Si", 0.6634, 0.3333, 0.6296], ["Si", 0.8344, 0.6676, 0.6304], ["Si", 0.8287, 0.1661, 0.6314], ["C", 0.1679, 0.6678, 0.6155], ["C", 0.3337, 0.0027, 0.6146], ["C", 0.1614, 0.1638, 0.6153], ["C", 0.3321, 0.4992, 0.6156], ["C", 0.4987, 0.8341, 0.6171], ["C", 0.4989, 0.336, 0.6151], ["C", 0.668, 0.6708, 0.6168], ["C", 0.8317, 0.0009, 0.6166], ["C", 0.6644, 0.1676, 0.6154], ["C", 0.8325, 0.5004, 0.6162], ["C", 0.9996, 0.8323, 0.6155], ["C", 0.9964, 0.3344, 0.6165], ["Si", 0.1669, 0.6665, 0.572], ["Si", 0.3335, 0.0004, 0.5715], ["Si", 0.165, 0.1657, 0.572], ["Si", 0.3332, 0.4998, 0.5721], ["Si", 0.5, 0.8334, 0.5726], ["Si", 0.4998, 0.334, 0.5718], ["Si", 0.6673, 0.6681, 0.5725], ["Si", 0.833, 1.0, 0.5728], ["Si", 0.6664, 0.1668, 0.572], ["Si", 0.8335, 0.5002, 0.5722], ["Si", 0.9995, 0.8331, 0.5721], ["Si", 0.9988, 0.3334, 0.5725], ["C", 0.1667, 0.5, 0.5575], ["C", 0.3333, 0.8333, 0.5575], ["C", 0.1667, 1.0, 0.5575], ["C", 0.3333, 0.3333, 0.5575], ["C", 0.5, 0.6667, 0.5575], ["C", 0.5, 0.1667, 0.5575], ["C", 0.6667, 0.5, 0.5575], ["C", 0.8333, 0.8333, 0.5575], ["C", 0.6667, 1.0, 0.5575], ["C", 0.8333, 0.3333, 0.5575], ["C", 0.0, 0.6667, 0.5575], ["C", 0.0, 0.1667, 0.5575], ["Si", 0.1667, 0.5, 0.514], ["Si", 0.3333, 0.8333, 0.514], ["Si", 0.1667, 1.0, 0.514], ["Si", 0.3333, 0.3333, 0.514], ["Si", 0.5, 0.6667, 0.514], ["Si", 0.5, 0.1667, 0.514], ["Si", 0.6667, 0.5, 0.514], ["Si", 0.8333, 0.8333, 0.514], ["Si", 0.6667, 1.0, 0.514], ["Si", 0.8333, 0.3333, 0.514], ["Si", 0.0, 0.6667, 0.514], ["Si", 0.0, 0.1667, 0.514], ["C", 0.1667, 0.6667, 0.4995], ["C", 0.3333, 0.0, 0.4995], ["C", 0.1667, 0.1667, 0.4995], ["C", 0.3333, 0.5, 0.4995], ["C", 0.5, 0.8333, 0.4995], ["C", 0.5, 0.3333, 0.4995], ["C", 0.6667, 0.6667, 0.4995], ["C", 0.8333, 0.0, 0.4995], ["C", 0.6667, 0.1667, 0.4995], ["C", 0.8333, 0.5, 0.4995], ["C", 0.0, 0.8333, 0.4995], ["C", 0.0, 0.3333, 0.4995], ["Si", 0.1667, 0.6667, 0.4561], ["Si", 0.3333, 0.0, 0.4561], ["Si", 0.1667, 0.1667, 0.4561], ["Si", 0.3333, 0.5, 0.4561], ["Si", 0.5, 0.8333, 0.4561], ["Si", 0.5, 0.3333, 0.4561], ["Si", 0.6667, 0.6667, 0.4561], ["Si", 0.8333, 0.0, 0.4561], ["Si", 0.6667, 0.1667, 0.4561], ["Si", 0.8333, 0.5, 0.4561], ["Si", 0.0, 0.8333, 0.4561], ["Si", 0.0, 0.3333, 0.4561], ["C", 1.0, 0.5, 0.4418], ["C", 0.1667, 0.8333, 0.4418], ["C", 0.0, 0.0, 0.4418], ["C", 0.1667, 0.3333, 0.4418], ["C", 0.3333, 0.6667, 0.4418], ["C", 0.3333, 0.1667, 0.4418], ["C", 0.5, 0.5, 0.4418], ["C", 0.6667, 0.8333, 0.4418], ["C", 0.5, 1.0, 0.4418], ["C", 0.6667, 0.3333, 0.4418], ["C", 0.8333, 0.6667, 0.4418], ["C", 0.8333, 0.1667, 0.4418], ["Si", 1.0, 0.5, 0.3983], ["Si", 0.1667, 0.8333, 0.3983], ["Si", 0.0, 0.0, 0.3983], ["Si", 0.1667, 0.3333, 0.3983], ["Si", 0.3333, 0.6667, 0.3983], ["Si", 0.3333, 0.1667, 0.3983], ["Si", 0.5, 0.5, 0.3983], ["Si", 0.6667, 0.8333, 0.3983], ["Si", 0.5, 1.0, 0.3983], ["Si", 0.6667, 0.3333, 0.3983], ["Si", 0.8333, 0.6667, 0.3983], ["Si", 0.8333, 0.1667, 0.3983], ["C", 0.1667, 0.6667, 0.3838], ["C", 0.3333, 0.0, 0.3838], ["C", 0.1667, 0.1667, 0.3838], ["C", 0.3333, 0.5, 0.3838], ["C", 0.5, 0.8333, 0.3838], ["C", 0.5, 0.3333, 0.3838], ["C", 0.6667, 0.6667, 0.3838], ["C", 0.8333, 0.0, 0.3838], ["C", 0.6667, 0.1667, 0.3838], ["C", 0.8333, 0.5, 0.3838], ["C", 0.0, 0.8333, 0.3838], ["C", 0.0, 0.3333, 0.3838], ["H", 0.1667, 0.6667, 0.3592], ["H", 0.3333, 0.0, 0.3592], ["H", 0.1667, 0.1667, 0.3592], ["H", 0.3333, 0.5, 0.3592], ["H", 0.5, 0.8333, 0.3592], ["H", 0.5, 0.3333, 0.3592], ["H", 0.6667, 0.6667, 0.3592], ["H", 0.8333, 0.0, 0.3592], ["H", 0.6667, 0.1667, 0.3592], ["H", 0.8333, 0.5, 0.3592], ["H", 0.0, 0.8333, 0.3592], ["H", 0.0, 0.3333, 0.3592], ["Si", 0.0031, 0.5024, 0.9999], ["Si", 0.1685, 0.8372, 0.0004], ["Si", 0.0002, 0.0028, 0.9993], ["Si", 0.1702, 0.3374, 0.9989], ["Si", 0.3391, 0.6713, 0.9993], ["Si", 0.3345, 0.1681, 0.0007], ["Si", 0.5015, 0.5011, 0.9997], ["Si", 0.6697, 0.8357, 0.9987], ["Si", 0.5009, 0.0034, 0.0006], ["Si", 0.6702, 0.335, 0.0006], ["Si", 0.8394, 0.6719, 0.0004], ["Si", 0.8342, 0.1703, 0.9999], ["C", 0.1705, 0.6692, 0.0138], ["C", 0.3341, 0.0022, 0.0151], ["C", 0.1673, 0.1697, 0.0138], ["C", 0.3361, 0.5032, 0.0139], ["C", 0.5036, 0.836, 0.0137], ["C", 0.5025, 0.3356, 0.0143], ["C", 0.6685, 0.6685, 0.0136], ["C", 0.8333, 0.002, 0.0138], ["C", 0.6678, 0.1687, 0.0149], ["C", 0.837, 0.5029, 0.0145], ["C", 0.0028, 0.838, 0.0147], ["C", 0.0035, 0.3361, 0.014], ["Si", 0.1674, 0.6669, 0.0576], ["Si", 0.3333, 0.0004, 0.0581], ["Si", 0.1664, 0.1672, 0.0575], ["Si", 0.3337, 0.5005, 0.0576], ["Si", 0.5008, 0.8336, 0.0576], ["Si", 0.5005, 0.3338, 0.0578], ["Si", 0.6668, 0.6671, 0.0575], ["Si", 0.833, 0.0, 0.0575], ["Si", 0.6668, 0.1669, 0.058], ["Si", 0.8341, 0.5005, 0.0579], ["Si", 0.0005, 0.8343, 0.0579], ["Si", 0.0008, 0.3338, 0.0576], ["C", 0.1667, 0.5, 0.0722], ["C", 0.3333, 0.8333, 0.0722], ["C", 0.1667, 1.0, 0.0722], ["C", 0.3333, 0.3333, 0.0722], ["C", 0.5, 0.6667, 0.0722], ["C", 0.5, 0.1667, 0.0722], ["C", 0.6667, 0.5, 0.0722], ["C", 0.8333, 0.8333, 0.0722], ["C", 0.6667, 1.0, 0.0722], ["C", 0.8333, 0.3333, 0.0722], ["C", 0.0, 0.6667, 0.0722], ["C", 0.0, 0.1667, 0.0722], ["Si", 0.1667, 0.5, 0.1157], ["Si", 0.3333, 0.8333, 0.1157], ["Si", 0.1667, 1.0, 0.1157], ["Si", 0.3333, 0.3333, 0.1157], ["Si", 0.5, 0.6667, 0.1157], ["Si", 0.5, 0.1667, 0.1157], ["Si", 0.6667, 0.5, 0.1157], ["Si", 0.8333, 0.8333, 0.1157], ["Si", 0.6667, 1.0, 0.1157], ["Si", 0.8333, 0.3333, 0.1157], ["Si", 0.0, 0.6667, 0.1157], ["Si", 0.0, 0.1667, 0.1157], ["C", 0.1667, 0.6667, 0.1302], ["C", 0.3333, 0.0, 0.1302], ["C", 0.1667, 0.1667, 0.1302], ["C", 0.3333, 0.5, 0.1302], ["C", 0.5, 0.8333, 0.1302], ["C", 0.5, 0.3333, 0.1302], ["C", 0.6667, 0.6667, 0.1302], ["C", 0.8333, 0.0, 0.1302], ["C", 0.6667, 0.1667, 0.1302], ["C", 0.8333, 0.5, 0.1302], ["C", 0.0, 0.8333, 0.1302], ["C", 0.0, 0.3333, 0.1302], ["Si", 0.1667, 0.6667, 0.1736], ["Si", 0.3333, 0.0, 0.1736], ["Si", 0.1667, 0.1667, 0.1736], ["Si", 0.3333, 0.5, 0.1736], ["Si", 0.5, 0.8333, 0.1736], ["Si", 0.5, 0.3333, 0.1736], ["Si", 0.6667, 0.6667, 0.1736], ["Si", 0.8333, 0.0, 0.1736], ["Si", 0.6667, 0.1667, 0.1736], ["Si", 0.8333, 0.5, 0.1736], ["Si", 0.0, 0.8333, 0.1736], ["Si", 0.0, 0.3333, 0.1736], ["C", 1.0, 0.5, 0.1879], ["C", 0.1667, 0.8333, 0.1879], ["C", 0.0, 0.0, 0.1879], ["C", 0.1667, 0.3333, 0.1879], ["C", 0.3333, 0.6667, 0.1879], ["C", 0.3333, 0.1667, 0.1879], ["C", 0.5, 0.5, 0.1879], ["C", 0.6667, 0.8333, 0.1879], ["C", 0.5, 1.0, 0.1879], ["C", 0.6667, 0.3333, 0.1879], ["C", 0.8333, 0.6667, 0.1879], ["C", 0.8333, 0.1667, 0.1879], ["Si", 1.0, 0.5, 0.2314], ["Si", 0.1667, 0.8333, 0.2314], ["Si", 0.0, 0.0, 0.2314], ["Si", 0.1667, 0.3333, 0.2314], ["Si", 0.3333, 0.6667, 0.2314], ["Si", 0.3333, 0.1667, 0.2314], ["Si", 0.5, 0.5, 0.2314], ["Si", 0.6667, 0.8333, 0.2314], ["Si", 0.5, 1.0, 0.2314], ["Si", 0.6667, 0.3333, 0.2314], ["Si", 0.8333, 0.6667, 0.2314], ["Si", 0.8333, 0.1667, 0.2314], ["C", 0.1667, 0.6667, 0.2459], ["C", 0.3333, 0.0, 0.2459], ["C", 0.1667, 0.1667, 0.2459], ["C", 0.3333, 0.5, 0.2459], ["C", 0.5, 0.8333, 0.2459], ["C", 0.5, 0.3333, 0.2459], ["C", 0.6667, 0.6667, 0.2459], ["C", 0.8333, 0.0, 0.2459], ["C", 0.6667, 0.1667, 0.2459], ["C", 0.8333, 0.5, 0.2459], ["C", 0.0, 0.8333, 0.2459], ["C", 0.0, 0.3333, 0.2459], ["H", 0.1667, 0.6667, 0.2705], ["H", 0.3333, 0.0, 0.2705], ["H", 0.1667, 0.1667, 0.2705], ["H", 0.3333, 0.5, 0.2705], ["H", 0.5, 0.8333, 0.2705], ["H", 0.5, 0.3333, 0.2705], ["H", 0.6667, 0.6667, 0.2705], ["H", 0.8333, 0.0, 0.2705], ["H", 0.6667, 0.1667, 0.2705], ["H", 0.8333, 0.5, 0.2705], ["H", 0.0, 0.8333, 0.2705], ["H", 0.0, 0.3333, 0.2705], ["O", 0.347, 0.5114, 0.9087], ["O", 0.5714, 0.5446, 0.8518], ["Zr", 0.167, 0.4742, 0.6953], ["O", 0.4988, 0.3631, 0.9022], ["Zr", 0.1337, 0.9842, 0.7592], ["O", 0.1777, 0.383, 0.8505], ["O", 0.6811, 0.3428, 0.9628], ["O", 0.5908, 0.1414, 0.725], ["O", 0.9936, 0.3465, 0.7244], ["O", 0.0172, 0.5119, 0.8323], ["Zr", 0.9591, 0.477, 0.7537], ["Zr", 0.8741, 0.8967, 0.8196], ["O", 0.135, 0.6407, 0.724], ["O", 0.1977, 0.2157, 0.8948], ["Zr", 0.0518, 0.7106, 0.8145], ["O", 0.5771, 0.4635, 0.7674], ["O", 0.0126, 0.0422, 0.8525], ["Zr", 0.3265, 0.7906, 0.7533], ["O", 0.5143, 0.5165, 0.6681], ["Zr", 0.338, 0.365, 0.7582], ["O", 0.9863, 0.9987, 0.962], ["O", 0.8904, 0.7263, 0.8441], ["Mg", 0.8373, 0.867, 0.6983], ["O", 0.5144, 0.0399, 0.8503], ["O", 0.1544, 0.1716, 0.7386], ["O", 0.3273, 0.1662, 0.6654], ["Zr", 0.4047, 0.1004, 0.6979], ["O", 0.2275, 0.8827, 0.7854], ["O", 0.9836, 0.0467, 0.7864], ["Zr", 0.8557, 0.8957, 0.9262], ["O", 0.8359, 0.2012, 0.8511], ["Mg", 0.5766, 0.4312, 0.8123], ["Zr", 0.6555, 0.0035, 0.8768], ["O", 0.6719, 0.6679, 0.7197], ["Zr", 0.532, 0.7902, 0.8071], ["O", 0.1683, 0.8359, 0.9629], ["O", 0.3335, 0.1752, 0.9631], ["O", 0.131, 0.6163, 0.7818], ["Zr", 0.5268, 0.7047, 0.9238], ["O", 0.1783, 0.8435, 0.6664], ["Zr", 0.335, 0.311, 0.9323], ["O", 0.0178, 0.5281, 0.6691], ["Zr", 0.3399, 0.9009, 0.931], ["O", 0.3738, 0.4191, 0.8102], ["O", 0.4993, 0.4948, 0.9612], ["Zr", 0.6381, 0.4736, 0.6968], ["O", 0.005, 0.8573, 0.9054], ["O", 0.8766, 0.2879, 0.7797], ["O", 0.1563, 0.363, 0.7753], ["Mg", 0.496, 0.6732, 0.6978], ["O", 0.1876, 0.3545, 0.9607], ["O", 0.1751, 0.6954, 0.9148], ["O", 0.7078, 0.9234, 0.8349], ["Zr", 0.2195, 0.5096, 0.8108], ["Zr", 0.8123, 0.308, 0.9306], ["Mg", 0.5198, 0.2042, 0.8792], ["O", 0.6952, 0.7485, 0.7911], ["O", 0.3485, 0.6752, 0.9607], ["Zr", 0.7493, 0.5785, 0.8757], ["O", 0.4887, 0.0009, 0.9636], ["O", 0.804, 0.1533, 0.6685], ["O", 0.6526, 0.3374, 0.6675], ["Zr", 0.0088, 0.2197, 0.8744], ["O", 0.1555, 0.3303, 0.6666], ["O", 0.8319, 0.1857, 0.963], ["Zr", 0.9724, 0.1796, 0.7537], ["O", 0.4698, 0.3024, 0.72], ["Zr", 0.8099, 0.3368, 0.822], ["O", 0.3321, 0.0458, 0.9035], ["Zr", 0.0306, 0.7176, 0.6958], ["O", 0.8312, 0.5065, 0.912], ["O", 0.838, 0.6592, 0.6695], ["O", 0.2606, 0.9459, 0.7269], ["O", 0.9648, 0.8207, 0.7283], ["Mg", 0.0006, 0.6885, 0.9344], ["O", 0.9643, 0.8067, 0.787], ["O", 0.6932, 0.6545, 0.915], ["O", 0.6606, 0.8425, 0.6712], ["Mg", 0.5546, 0.2565, 0.7576], ["O", 0.8468, 0.6758, 0.963], ["Zr", 0.174, 0.5219, 0.9302], ["O", 0.6712, 0.8289, 0.96], ["O", 0.4744, 0.8551, 0.9072], ["O", 0.3381, 0.1602, 0.7768], ["O", 0.0074, 0.5028, 0.9615], ["O", 0.8459, 0.5295, 0.7895], ["Zr", 0.1624, 0.0028, 0.8754], ["O", 0.8172, 0.0171, 0.7272], ["O", 0.596, 0.2452, 0.8017], ["O", 0.3624, 0.1922, 0.8483], ["Zr", 0.3662, 0.3825, 0.8594], ["O", 0.8711, 0.0754, 0.9054], ["O", 0.4963, 0.0128, 0.6682], ["Zr", 0.7721, 0.6574, 0.7596], ["O", 0.3322, 0.4912, 0.7222], ["O", 0.9859, 0.9743, 0.6687], ["Mg", 0.6793, 0.5049, 0.9418], ["O", 0.4802, 0.8353, 0.7217], ["O", 0.659, 0.1689, 0.9033], ["Zr", 0.3994, 0.0508, 0.8137], ["O", 0.1944, 0.8929, 0.8418], ["O", 0.3834, 0.6526, 0.7753], ["O", 0.7002, 0.3909, 0.8529], ["O", 0.4826, 0.9333, 0.788], ["O", 0.3724, 0.6791, 0.8354], ["O", 0.6794, 0.8376, 0.8928], ["Zr", 0.6618, 0.0262, 0.7012], ["O", 0.0073, 0.3658, 0.9067], ["O", 0.3285, 0.6472, 0.6688], ["O", 0.8263, 0.5238, 0.7271]]}, "structure_after_r2scan": {"lattice_angstrom": [[9.228, 5.328, 0.0], [-9.228, 5.328, 0.0], [0.0, 0.0, 43.521]], "sites_fractional": [["Si", 0.0006, 0.5022, 0.6306], ["Si", 0.1678, 0.8346, 0.6283], ["Si", 0.9959, 0.995, 0.6319], ["Si", 0.1625, 0.3282, 0.6288], ["Si", 0.3311, 0.6621, 0.6307], ["Si", 0.3294, 0.1665, 0.6281], ["Si", 0.4996, 0.5002, 0.6296], ["Si", 0.666, 0.8356, 0.6319], ["Si", 0.4967, 0.0006, 0.6293], ["Si", 0.6635, 0.3317, 0.6292], ["Si", 0.8343, 0.6659, 0.6303], ["Si", 0.8278, 0.1637, 0.6309], ["C", 0.1675, 0.6664, 0.6154], ["C", 0.3326, 0.0006, 0.6145], ["C", 0.1615, 0.1625, 0.6152], ["C", 0.3321, 0.4975, 0.6154], ["C", 0.4979, 0.8321, 0.6169], ["C", 0.4984, 0.334, 0.6149], ["C", 0.6676, 0.669, 0.6167], ["C", 0.8312, 0.9992, 0.6163], ["C", 0.6638, 0.1659, 0.6153], ["C", 0.8324, 0.499, 0.616], ["C", 0.999, 0.8311, 0.6153], ["C", 0.9959, 0.3325, 0.6163], ["Si", 0.1669, 0.6663, 0.572], ["Si", 0.3333, 1.0, 0.5714], ["Si", 0.1651, 0.1654, 0.572], ["Si", 0.3332, 0.4995, 0.572], ["Si", 0.4997, 0.833, 0.5725], ["Si", 0.4996, 0.3336, 0.5717], ["Si", 0.6674, 0.6678, 0.5725], ["Si", 0.8329, 0.9996, 0.5727], ["Si", 0.6662, 0.1664, 0.572], ["Si", 0.8335, 0.4999, 0.5722], ["Si", 0.9994, 0.8328, 0.5721], ["Si", 0.9986, 0.333, 0.5724], ["C", 0.1667, 0.5, 0.5575], ["C", 0.3333, 0.8333, 0.5575], ["C", 0.1667, 1.0, 0.5575], ["C", 0.3333, 0.3333, 0.5575], ["C", 0.5, 0.6667, 0.5575], ["C", 0.5, 0.1667, 0.5575], ["C", 0.6667, 0.5, 0.5575], ["C", 0.8333, 0.8333, 0.5575], ["C", 0.6667, 1.0, 0.5575], ["C", 0.8333, 0.3333, 0.5575], ["C", 0.0, 0.6667, 0.5575], ["C", 0.0, 0.1667, 0.5575], ["Si", 0.1667, 0.5, 0.514], ["Si", 0.3333, 0.8333, 0.514], ["Si", 0.1667, 1.0, 0.514], ["Si", 0.3333, 0.3333, 0.514], ["Si", 0.5, 0.6667, 0.514], ["Si", 0.5, 0.1667, 0.514], ["Si", 0.6667, 0.5, 0.514], ["Si", 0.8333, 0.8333, 0.514], ["Si", 0.6667, 1.0, 0.514], ["Si", 0.8333, 0.3333, 0.514], ["Si", 0.0, 0.6667, 0.514], ["Si", 0.0, 0.1667, 0.514], ["C", 0.1667, 0.6667, 0.4995], ["C", 0.3333, 0.0, 0.4995], ["C", 0.1667, 0.1667, 0.4995], ["C", 0.3333, 0.5, 0.4995], ["C", 0.5, 0.8333, 0.4995], ["C", 0.5, 0.3333, 0.4995], ["C", 0.6667, 0.6667, 0.4995], ["C", 0.8333, 0.0, 0.4995], ["C", 0.6667, 0.1667, 0.4995], ["C", 0.8333, 0.5, 0.4995], ["C", 0.0, 0.8333, 0.4995], ["C", 0.0, 0.3333, 0.4995], ["Si", 0.1667, 0.6667, 0.4561], ["Si", 0.3333, 0.0, 0.4561], ["Si", 0.1667, 0.1667, 0.4561], ["Si", 0.3333, 0.5, 0.4561], ["Si", 0.5, 0.8333, 0.4561], ["Si", 0.5, 0.3333, 0.4561], ["Si", 0.6667, 0.6667, 0.4561], ["Si", 0.8333, 0.0, 0.4561], ["Si", 0.6667, 0.1667, 0.4561], ["Si", 0.8333, 0.5, 0.4561], ["Si", 0.0, 0.8333, 0.4561], ["Si", 0.0, 0.3333, 0.4561], ["C", 1.0, 0.5, 0.4418], ["C", 0.1667, 0.8333, 0.4418], ["C", 0.0, 0.0, 0.4418], ["C", 0.1667, 0.3333, 0.4418], ["C", 0.3333, 0.6667, 0.4418], ["C", 0.3333, 0.1667, 0.4418], ["C", 0.5, 0.5, 0.4418], ["C", 0.6667, 0.8333, 0.4418], ["C", 0.5, 1.0, 0.4418], ["C", 0.6667, 0.3333, 0.4418], ["C", 0.8333, 0.6667, 0.4418], ["C", 0.8333, 0.1667, 0.4418], ["Si", 1.0, 0.5, 0.3983], ["Si", 0.1667, 0.8333, 0.3983], ["Si", 0.0, 0.0, 0.3983], ["Si", 0.1667, 0.3333, 0.3983], ["Si", 0.3333, 0.6667, 0.3983], ["Si", 0.3333, 0.1667, 0.3983], ["Si", 0.5, 0.5, 0.3983], ["Si", 0.6667, 0.8333, 0.3983], ["Si", 0.5, 1.0, 0.3983], ["Si", 0.6667, 0.3333, 0.3983], ["Si", 0.8333, 0.6667, 0.3983], ["Si", 0.8333, 0.1667, 0.3983], ["C", 0.1667, 0.6667, 0.3838], ["C", 0.3333, 0.0, 0.3838], ["C", 0.1667, 0.1667, 0.3838], ["C", 0.3333, 0.5, 0.3838], ["C", 0.5, 0.8333, 0.3838], ["C", 0.5, 0.3333, 0.3838], ["C", 0.6667, 0.6667, 0.3838], ["C", 0.8333, 0.0, 0.3838], ["C", 0.6667, 0.1667, 0.3838], ["C", 0.8333, 0.5, 0.3838], ["C", 0.0, 0.8333, 0.3838], ["C", 0.0, 0.3333, 0.3838], ["H", 0.1667, 0.6667, 0.3592], ["H", 0.3333, 0.0, 0.3592], ["H", 0.1667, 0.1667, 0.3592], ["H", 0.3333, 0.5, 0.3592], ["H", 0.5, 0.8333, 0.3592], ["H", 0.5, 0.3333, 0.3592], ["H", 0.6667, 0.6667, 0.3592], ["H", 0.8333, 0.0, 0.3592], ["H", 0.6667, 0.1667, 0.3592], ["H", 0.8333, 0.5, 0.3592], ["H", 0.0, 0.8333, 0.3592], ["H", 0.0, 0.3333, 0.3592], ["Si", 0.0017, 0.4999, 0.9999], ["Si", 0.1675, 0.8348, 0.0003], ["Si", 0.9993, 0.0004, 0.9991], ["Si", 0.1692, 0.3349, 0.999], ["Si", 0.3375, 0.6688, 0.9992], ["Si", 0.3336, 0.1659, 0.0005], ["Si", 0.5003, 0.4989, 0.9997], ["Si", 0.6684, 0.8331, 0.9988], ["Si", 0.5002, 0.0012, 0.0004], ["Si", 0.6689, 0.3323, 0.0006], ["Si", 0.8382, 0.6699, 0.0002], ["Si", 0.8333, 0.1677, 1.0], ["C", 0.1692, 0.6671, 0.0136], ["C", 0.3336, 0.0003, 0.0148], ["C", 0.1666, 0.1675, 0.0136], ["C", 0.3353, 0.5014, 0.0138], ["C", 0.5027, 0.834, 0.0136], ["C", 0.5016, 0.3335, 0.0142], ["C", 0.6678, 0.6665, 0.0135], ["C", 0.8327, 1.0, 0.0136], ["C", 0.667, 0.1664, 0.0148], ["C", 0.8358, 0.501, 0.0143], ["C", 0.0021, 0.8359, 0.0146], ["C", 0.0025, 0.3339, 0.0138], ["Si", 0.1671, 0.6665, 0.0575], ["Si", 0.3331, 0.0, 0.0579], ["Si", 0.1661, 0.1666, 0.0574], ["Si", 0.3336, 0.5002, 0.0575], ["Si", 0.5006, 0.8332, 0.0575], ["Si", 0.5003, 0.3334, 0.0577], ["Si", 0.6666, 0.6665, 0.0574], ["Si", 0.8328, 0.9997, 0.0574], ["Si", 0.6665, 0.1664, 0.0579], ["Si", 0.8339, 0.5002, 0.0578], ["Si", 0.0004, 0.8339, 0.0578], ["Si", 0.0006, 0.3334, 0.0575], ["C", 0.1667, 0.5, 0.0722], ["C", 0.3333, 0.8333, 0.0722], ["C", 0.1667, 1.0, 0.0722], ["C", 0.3333, 0.3333, 0.0722], ["C", 0.5, 0.6667, 0.0722], ["C", 0.5, 0.1667, 0.0722], ["C", 0.6667, 0.5, 0.0722], ["C", 0.8333, 0.8333, 0.0722], ["C", 0.6667, 1.0, 0.0722], ["C", 0.8333, 0.3333, 0.0722], ["C", 0.0, 0.6667, 0.0722], ["C", 0.0, 0.1667, 0.0722], ["Si", 0.1667, 0.5, 0.1157], ["Si", 0.3333, 0.8333, 0.1157], ["Si", 0.1667, 1.0, 0.1157], ["Si", 0.3333, 0.3333, 0.1157], ["Si", 0.5, 0.6667, 0.1157], ["Si", 0.5, 0.1667, 0.1157], ["Si", 0.6667, 0.5, 0.1157], ["Si", 0.8333, 0.8333, 0.1157], ["Si", 0.6667, 1.0, 0.1157], ["Si", 0.8333, 0.3333, 0.1157], ["Si", 0.0, 0.6667, 0.1157], ["Si", 0.0, 0.1667, 0.1157], ["C", 0.1667, 0.6667, 0.1302], ["C", 0.3333, 0.0, 0.1302], ["C", 0.1667, 0.1667, 0.1302], ["C", 0.3333, 0.5, 0.1302], ["C", 0.5, 0.8333, 0.1302], ["C", 0.5, 0.3333, 0.1302], ["C", 0.6667, 0.6667, 0.1302], ["C", 0.8333, 0.0, 0.1302], ["C", 0.6667, 0.1667, 0.1302], ["C", 0.8333, 0.5, 0.1302], ["C", 0.0, 0.8333, 0.1302], ["C", 0.0, 0.3333, 0.1302], ["Si", 0.1667, 0.6667, 0.1736], ["Si", 0.3333, 0.0, 0.1736], ["Si", 0.1667, 0.1667, 0.1736], ["Si", 0.3333, 0.5, 0.1736], ["Si", 0.5, 0.8333, 0.1736], ["Si", 0.5, 0.3333, 0.1736], ["Si", 0.6667, 0.6667, 0.1736], ["Si", 0.8333, 0.0, 0.1736], ["Si", 0.6667, 0.1667, 0.1736], ["Si", 0.8333, 0.5, 0.1736], ["Si", 0.0, 0.8333, 0.1736], ["Si", 0.0, 0.3333, 0.1736], ["C", 1.0, 0.5, 0.1879], ["C", 0.1667, 0.8333, 0.1879], ["C", 0.0, 0.0, 0.1879], ["C", 0.1667, 0.3333, 0.1879], ["C", 0.3333, 0.6667, 0.1879], ["C", 0.3333, 0.1667, 0.1879], ["C", 0.5, 0.5, 0.1879], ["C", 0.6667, 0.8333, 0.1879], ["C", 0.5, 1.0, 0.1879], ["C", 0.6667, 0.3333, 0.1879], ["C", 0.8333, 0.6667, 0.1879], ["C", 0.8333, 0.1667, 0.1879], ["Si", 1.0, 0.5, 0.2314], ["Si", 0.1667, 0.8333, 0.2314], ["Si", 0.0, 0.0, 0.2314], ["Si", 0.1667, 0.3333, 0.2314], ["Si", 0.3333, 0.6667, 0.2314], ["Si", 0.3333, 0.1667, 0.2314], ["Si", 0.5, 0.5, 0.2314], ["Si", 0.6667, 0.8333, 0.2314], ["Si", 0.5, 1.0, 0.2314], ["Si", 0.6667, 0.3333, 0.2314], ["Si", 0.8333, 0.6667, 0.2314], ["Si", 0.8333, 0.1667, 0.2314], ["C", 0.1667, 0.6667, 0.2459], ["C", 0.3333, 0.0, 0.2459], ["C", 0.1667, 0.1667, 0.2459], ["C", 0.3333, 0.5, 0.2459], ["C", 0.5, 0.8333, 0.2459], ["C", 0.5, 0.3333, 0.2459], ["C", 0.6667, 0.6667, 0.2459], ["C", 0.8333, 0.0, 0.2459], ["C", 0.6667, 0.1667, 0.2459], ["C", 0.8333, 0.5, 0.2459], ["C", 0.0, 0.8333, 0.2459], ["C", 0.0, 0.3333, 0.2459], ["H", 0.1667, 0.6667, 0.2705], ["H", 0.3333, 0.0, 0.2705], ["H", 0.1667, 0.1667, 0.2705], ["H", 0.3333, 0.5, 0.2705], ["H", 0.5, 0.8333, 0.2705], ["H", 0.5, 0.3333, 0.2705], ["H", 0.6667, 0.6667, 0.2705], ["H", 0.8333, 0.0, 0.2705], ["H", 0.6667, 0.1667, 0.2705], ["H", 0.8333, 0.5, 0.2705], ["H", 0.0, 0.8333, 0.2705], ["H", 0.0, 0.3333, 0.2705], ["O", 0.3433, 0.5051, 0.9089], ["O", 0.5675, 0.5331, 0.8511], ["Zr", 0.1665, 0.4684, 0.6951], ["O", 0.4958, 0.3549, 0.9022], ["Zr", 0.1301, 0.9734, 0.7592], ["O", 0.1731, 0.3699, 0.8498], ["O", 0.6784, 0.3375, 0.9627], ["O", 0.5847, 0.1307, 0.7241], ["O", 0.9929, 0.3388, 0.724], ["O", 0.0159, 0.5009, 0.8315], ["Zr", 0.9581, 0.4686, 0.7534], ["Zr", 0.8721, 0.8875, 0.8198], ["O", 0.1336, 0.6321, 0.7238], ["O", 0.1972, 0.2077, 0.8946], ["Zr", 0.0497, 0.7004, 0.8146], ["O", 0.5759, 0.4535, 0.7675], ["O", 0.0118, 0.0343, 0.8521], ["Zr", 0.3258, 0.7812, 0.7532], ["O", 0.5143, 0.5113, 0.6678], ["Zr", 0.3361, 0.3545, 0.7579], ["O", 0.9857, 0.9944, 0.9618], ["O", 0.8862, 0.715, 0.844], ["Mg", 0.8367, 0.8609, 0.6979], ["O", 0.512, 0.0282, 0.85], ["O", 0.1519, 0.1605, 0.7387], ["O", 0.3279, 0.1621, 0.6653], ["Zr", 0.3981, 0.0897, 0.6978], ["O", 0.225, 0.8721, 0.7854], ["O", 0.9766, 0.0348, 0.786], ["Zr", 0.8521, 0.8855, 0.927], ["O", 0.8349, 0.1905, 0.8506], ["Mg", 0.5699, 0.4122, 0.8125], ["Zr", 0.6538, 0.9944, 0.8768], ["O", 0.6709, 0.6605, 0.7196], ["Zr", 0.5294, 0.7793, 0.807], ["O", 0.1669, 0.8316, 0.9626], ["O", 0.3329, 0.1719, 0.9628], ["O", 0.13, 0.6074, 0.7815], ["Zr", 0.5239, 0.6969, 0.9241], ["O", 0.1738, 0.8389, 0.6663], ["Zr", 0.3328, 0.3067, 0.9324], ["O", 0.0174, 0.5239, 0.6688], ["Zr", 0.3389, 0.8932, 0.9314], ["O", 0.3692, 0.4056, 0.8096], ["O", 0.4978, 0.4914, 0.961], ["Zr", 0.6356, 0.4662, 0.6967], ["O", 0.0007, 0.8477, 0.9053], ["O", 0.8732, 0.2778, 0.7791], ["O", 0.1546, 0.3539, 0.7746], ["Mg", 0.4952, 0.6664, 0.6976], ["O", 0.1855, 0.3501, 0.9606], ["O", 0.172, 0.6885, 0.9143], ["O", 0.704, 0.9111, 0.8353], ["Zr", 0.2166, 0.4984, 0.8105], ["Zr", 0.8088, 0.3009, 0.931], ["Mg", 0.5165, 0.1942, 0.8793], ["O", 0.6943, 0.7424, 0.7905], ["O", 0.3448, 0.6712, 0.9605], ["Zr", 0.7443, 0.568, 0.8756], ["O", 0.4888, 0.9978, 0.9632], ["O", 0.8019, 0.1491, 0.6681], ["O", 0.6541, 0.3358, 0.667], ["Zr", 0.0066, 0.2111, 0.875], ["O", 0.1551, 0.327, 0.6661], ["O", 0.8302, 0.1799, 0.9628], ["Zr", 0.9703, 0.1709, 0.7535], ["O", 0.4677, 0.2944, 0.7198], ["Zr", 0.8082, 0.3259, 0.8218], ["O", 0.3295, 0.0344, 0.9029], ["Zr", 0.0292, 0.7109, 0.6959], ["O", 0.8267, 0.498, 0.9119], ["O", 0.839, 0.6575, 0.6693], ["O", 0.2543, 0.9326, 0.7265], ["O", 0.9625, 0.8143, 0.7282], ["Mg", 0.9986, 0.6816, 0.9347], ["O", 0.9623, 0.7968, 0.787], ["O", 0.688, 0.6457, 0.9147], ["O", 0.6587, 0.8381, 0.6708], ["Mg", 0.553, 0.2458, 0.7573], ["O", 0.8443, 0.6729, 0.9626], ["Zr", 0.1701, 0.5155, 0.9302], ["O", 0.6687, 0.8235, 0.96], ["O", 0.4711, 0.8458, 0.907], ["O", 0.3379, 0.1488, 0.7763], ["O", 0.0046, 0.4986, 0.9613], ["O", 0.8457, 0.5202, 0.789], ["Zr", 0.1577, 0.9919, 0.8757], ["O", 0.8154, 0.0115, 0.7263], ["O", 0.5949, 0.2329, 0.8012], ["O", 0.3655, 0.1867, 0.8474], ["Zr", 0.3625, 0.3721, 0.8589], ["O", 0.8699, 0.0649, 0.9053], ["O", 0.4928, 0.0072, 0.6678], ["Zr", 0.7688, 0.648, 0.7597], ["O", 0.3309, 0.482, 0.7219], ["O", 0.9832, 0.973, 0.6682], ["Mg", 0.677, 0.4993, 0.942], ["O", 0.4769, 0.8265, 0.7212], ["O", 0.6596, 0.1625, 0.9028], ["Zr", 0.397, 0.0398, 0.8136], ["O", 0.1908, 0.8856, 0.8416], ["O", 0.3821, 0.6426, 0.7751], ["O", 0.6989, 0.3828, 0.8521], ["O", 0.4807, 0.9223, 0.7876], ["O", 0.3695, 0.6655, 0.8353], ["O", 0.6772, 0.8293, 0.8931], ["Zr", 0.6603, 0.0196, 0.7002], ["O", 0.0037, 0.3581, 0.9068], ["O", 0.3269, 0.6417, 0.6685], ["O", 0.8269, 0.5174, 0.7265]]}, "definitions": "The barrier for holes is the channel's valence edge less the insulator's, and that for electrons is the insulator's conduction edge less the channel's. By our own rule, the glass's valence edge passes over one filled level for every 20 anions, which in oxides usually puts it 0.2 to 0.7 eV under the highest, and with nitrogen can put it further. Its conduction edge passes over up to as many empty levels that are spread over fewer than ten atoms.", "run_times": ["r²SCAN and HSE06 on the channel's crystal (8 atoms): 8 s on 16 vCPUs (Intel Xeon).", "melt, quench and vibrations of the glass with PET-MAD, 6 runs (98 atoms): 1,348 to 2,539 s each on 4 vCPUs (AMD EPYC).", "r²SCAN relaxation of the glass in the DFT code, 6 runs (98 atoms): 128 to 372 s each on 16 vCPUs (AMD EPYC, Intel Xeon).", "levels of the glass in the DFT code, once with HSE06 and twice with dielectric-dependent PBE0, 6 runs (98 atoms): 221 to 658 s each on 16 vCPUs (AMD EPYC, Intel Xeon).", "melt and quench of the insulator on the channel with PET-MAD, 10 runs (278 atoms): 1,064 to 1,774 s each on 16 vCPUs (AMD EPYC).", "r²SCAN relaxation of the stack in the DFT code, 10 runs (374 atoms): 166 to 396 s each on 16 vCPUs (AMD EPYC, Intel Xeon)."]}